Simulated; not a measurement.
{"formula": "Nd2Te5", "space_group": "Cmcm", "property": "one free layer's structure and bands, and the energy to peel it off the crystal", "method": {"name": "r²SCAN+rVV10", "program": "our DFT code", "known_error": "In our tests its exfoliation energies lay within the wide scatter of measurements for three crystals and 35% under the one measurement for a fourth, and of gapless layers only graphene has been compared, whose work function it put 0.3 eV too low."}, "notes": ["The layer's values leave out spin–orbit coupling.", "The shortest contact between the crystal's layers is Te–Te.", "The layer was relaxed with about 14 Å of vacuum between its images, keeping its symmetry, and wasn't tested for distortions or unstable vibrations. Its cell is converged to about 0.3% by its stress, with any steps made between relaxations in fixed cells.", "The space group and the ground state are the bulk crystal's, as are the sizes of the errors in the later notes, though their warnings about the method hold for the layer too.", "The remaining notes are on the crystal's structure and ground state.", "Nd is calculated as trivalent, with its 4f electrons held in the core, so their moment and levels are left out. Its PAW file is pslibrary's, regenerated with an added f projector that was set by agreement with VASP.", "The ground state's values with spin–orbit coupling are our DFT code's without it, plus the changes that VASP finds in r²SCAN, since our DFT code can't add it with our PAW files that hold 4f electrons in the core."], "values": {"exfoliation_energy_meV_per_Å2": 22.5, "exfoliation_energy_meV_per_atom": 31, "layer_band_gap_eV": 0.0, "layer_states_at_fermi_level_per_eV_per_atom": 0.17, "layer_work_function_eV": 5.04, "layer_magnetic_order_without_4f_moments": "none", "layer_thickness_between_outermost_nuclei_Å": 18.57, "layer_strain_when_freed_percent": 0.0, "layer_spacing_in_the_crystal_Å": 22.3, "shortest_contact_between_layers_Å": 4.34}, "structure": {"free_layer": {"layer_group_in_its_standard_setting": "pmmn", "cell": {"a": 4.393, "b": 4.436, "gamma": 90.0}, "columns": ["element", "x", "y", "height_Å"], "atoms": [["Nd", 0.25, 0.25, -6.763], ["Nd", 0.75, 0.75, -2.552], ["Nd", 0.25, 0.25, 2.552], ["Nd", 0.75, 0.75, 6.763], ["Te", 0.75, 0.25, -9.287], ["Te", 0.25, 0.75, -9.282], ["Te", 0.75, 0.75, -5.791], ["Te", 0.25, 0.25, -3.432], ["Te", 0.75, 0.25, -0.003], ["Te", 0.25, 0.75, 0.003], ["Te", 0.75, 0.75, 3.432], ["Te", 0.25, 0.25, 5.791], ["Te", 0.75, 0.25, 9.282], ["Te", 0.25, 0.75, 9.287]], "relaxed_in": "r²SCAN+rVV10"}, "bulk_crystal": {"cell": {"a": 4.436, "b": 44.608, "c": 4.393}, "sites": [["Nd", "4c", 0, 0.0986, 0.25], ["Nd", "4c", 0, 0.307, 0.25], ["Te", "4c", 0, 0.1731, 0.25], ["Te", "4c", 0, 0.3797, 0.25], ["Te", "4c", 0, 0.5421, 0.25], ["Te", "4c", 0, 0.7501, 0.25], ["Te", "4c", 0, 0.9581, 0.25]], "relaxed_in": "r²SCAN+rVV10", "starting_structure": "a measured one from the Crystallography Open Database"}}, "ground_state": {"method": "r²SCAN+rVV10", "program": "our DFT code", "energy_above_hull_meV_per_atom": 1, "magnetic_order_without_4f_moments": "none"}, "run_times": {"this_property": ["Our DFT code, r²SCAN+rVV10 single point, 9 runs (14 atoms): from 16 s (169 k-points, cell with vacuum) to 67 s (507 k-points) on 16 vCPUs (AMD EPYC), summing to 5.7 min.", "Our DFT code, r²SCAN+rVV10 relaxation in a fixed cell, 3 runs (14 atoms, 169 k-points, cell with vacuum): from 27 s (4 steps) to 32 s (5 steps) on 16 vCPUs (AMD EPYC), summing to 87 s.", "Our DFT code, r²SCAN+rVV10 single point with band energies (14 atoms, 169 k-points, bands at 128 k-points, cell with vacuum): 30 s on 16 vCPUs (AMD EPYC).", "Together these used 2.0 vCPU-hours."]}}